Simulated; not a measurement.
{"formula": "ZrGeO4", "space_group": "I4_1/a", "property": "orbital make-up of the electronic states", "method": {"name": "r²SCAN, with Löwdin's projections of the states", "program": "our DFT code", "known_error": "In our tests on 61 crystals, our DFT code and VASP agreed within 0.05 eV on a centre and 1 point on a share nine times in ten, but another choice of orbitals often changes a share by 10 to 60% of itself, and typically moves a centre by 0.1 eV, or by 0.3 for an early metal's d and 0.7 for a metal's p."}, "notes": ["Our DFT code projects the states on free atoms' orbitals, made orthogonal by Löwdin's method, and our own script averages over energy, so counts and shares are approximate.", "A shell's centre is the mean energy of the middle 80% of its filled states, over all its element's atoms, and its marks are the means around their 10% and 90% points. Its count includes its share of the bonds, so a formally empty shell has one too.", "What a shell has below the lowest energy that is counted, as in the 2s bands of N, O and F, is left out, so its count can be short.", "Energies are from the valence-band top, and states are counted down to −12 eV, or −17 for Ge 4s. A shell may have gaps between its marks, so its centre is a mean and needn't be a level. Weight in a distant band can pull a mark far out, and the centre too.", "The shares of the highest filled and the lowest empty state are means over any states that are degenerate with them. Those within 0.3 eV can differ, since a flatter band nearby can outweigh that state.", "The rest of the states lies in shells that aren't named, such as most elements' outer s, or in no orbital, as between the atoms. Most metals' empty p shells aren't projected on, so their neighbours' counts and shares take in part of that weight.", "The remaining notes are on the crystal's structure and ground state.", "The gap in r²SCAN is typically 20 to 30% too narrow, by our tests."], "values": {"filled_shells": {"Zr 4d": {"electrons_per_atom": 1.7, "centre_eV": -3.35, "lower_mark_eV": -5.8, "upper_mark_eV": -1.3}, "Ge 4s": {"electrons_per_atom": 0.5, "centre_eV": -7.13, "lower_mark_eV": -7.6, "upper_mark_eV": -5.5}, "Ge 4p": {"electrons_per_atom": 0.9, "centre_eV": -4.3, "lower_mark_eV": -5.4, "upper_mark_eV": -2.5}, "O 2p": {"electrons_per_atom": 5.0, "centre_eV": -2.48, "lower_mark_eV": -5.4, "upper_mark_eV": -0.5}}, "shares_within_0.3_eV_of_the_valence_band_top_percent": {"O 2p": 97, "Zr 4d": 1, "the rest": 1}, "shares_within_0.3_eV_of_the_conduction_band_bottom_percent": {"Zr 4d": 68, "Ge 4s": 15, "O 2p": 9, "Ge 4p": 1, "the rest": 7}, "shares_of_the_highest_filled_state_percent": {"O 2p": 99, "the rest": 1}, "shares_of_the_lowest_empty_state_percent": {"Zr 4d": 59, "Ge 4s": 22, "O 2p": 8, "Ge 4p": 2, "the rest": 9}}, "structure": {"origin_choice": 2, "cell": {"a": 4.873, "c": 10.594}, "sites": [["Zr", "4a", 0, 0.25, 0.125], ["Ge", "4b", 0, 0.25, 0.625], ["O", "16f", 0.1721, 0.0165, 0.2934]], "relaxed_in": "r²SCAN", "starting_structure": "a measured one from the Crystallography Open Database"}, "ground_state": {"method": "r²SCAN", "program": "our DFT code", "energy_above_hull_meV_per_atom": 0, "magnetic_order": "none"}, "run_times": {"this_property": ["Our DFT code, r²SCAN single point with density of states (12 atoms, 6×6×6 k-mesh, 13×13×13 k-mesh for the density of states): 16 s on 16 vCPUs (AMD EPYC)."]}}